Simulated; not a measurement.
{"formula": "MgBeGeO4", "space_group": "I-4", "property": "effective masses", "method": {"name": "r²SCAN without spin–orbit coupling or phonons, as the bare bands' conductivity masses, averaged over each edge's carriers at 300 K", "program": "The DFT code and BoltzTraP2 26.3.1", "known_error": "We have no test on bands as narrow as its holes', whose masses depend strongly on the functional, and whose real carriers often hop as small polarons, while in our tests the electrons' masses of 12 semiconductors were 8% off HSE06's."}, "notes": ["A carrier's mass is the harmonic mean over directions.", "The distance to the next band is the least at one k-point, among the states within 0.1 eV of the edge.", "Coordinates of k are in the reciprocal axes of the conventional cell.", "The remaining notes are on the crystal's structure and ground state.", "The gap in r²SCAN is typically 20 to 30% too narrow, by our tests."], "values": {"electron_mass_mₑ": 0.43, "electron_masses_by_direction_mₑ": {"in the ab plane": 0.44, "along c": 0.42}, "electron_density_of_states_mass_mₑ": 0.42, "effective_density_of_conduction_states_at_300_K_per_cm3": 6.9e+18, "conduction_bottom_at": "Γ", "distance_to_the_next_conduction_band_eV": 3.23, "hole_mass_mₑ": 4.7, "hole_masses_by_direction_mₑ": {"in the ab plane": 3.5, "along c": 16}, "hole_density_of_states_mass_mₑ": 18, "effective_density_of_valence_states_at_300_K_per_cm3": 1.9e+21, "valence_top_at": "zone-boundary point k = (0.5, 0, 0.5)", "distance_to_the_next_valence_band_eV": 0.16}, "structure": {"cell": {"a": 4.567, "c": 7.291}, "sites": [["Mg", "2a", 0, 0, 0], ["Be", "2c", 0, 0.5, 0.25], ["Ge", "2b", 0, 0, 0.5], ["O", "8g", 0.1854, 0.2708, 0.3738]], "relaxed_in": "r²SCAN", "starting_structure": "a calculated one from the Alexandria database"}, "ground_state": {"method": "r²SCAN", "program": "dft", "energy_above_hull_meV_per_atom": 58, "magnetic_order": "none"}, "run_times": {"this_property": ["r²SCAN single point with band energies, 5 runs (7 atoms, 5×5×5 k-mesh): from 10 s (bands at 102 k-points) to 20 s (bands at 320 k-points) on 4 vCPUs (Intel Xeon), summing to 80 s.", "BoltzTraP2, band interpolation and Boltzmann transport (7 atoms, 4 bands, 472 irreducible k-points): 9 s on 4 vCPUs (AMD EPYC).", "Together these used 5.9 vCPU-minutes."]}}